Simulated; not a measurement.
{"formula": "Y3BiO6", "space_group": "R-3", "property": "dielectric response", "method": {"name": "r²SCAN perturbation theory, at 0 K", "program": "dft", "known_error": "In our tests of r²SCAN on salts of Pb or Bi, without spin–orbit coupling, the static permittivity was typically 17% from the measured one and up to 68% (12 crystals), and no electronic permittivity under 10 was compared with a measurement."}, "notes": ["The indices and the reflectance, at normal incidence, hold well below the gap and above the vibrations, and the polarisability is by Clausius and Mossotti's relation. A single permittivity is a mean over directions, and the single index and the reflectance follow from the mean electronic permittivity. The principal indices are listed lowest first, and the birefringence is their spread.", "Tensors have x along a and y in the plane of a and b, and a Born tensor is that of the atom at its site's listed position, with a row for each direction of the field. An element's sites are numbered in the structure's order.", "The listed frequencies are harmonic, at Γ and transverse, with each degenerate set given once. Stability away from Γ wasn't calculated.", "The remaining notes are on the crystal's structure and ground state.", "With spin–orbit coupling a gap in r²SCAN is usually too narrow, so it needn't be nearer the real one than the gap without."], "structure": {"cell": {"a": 9.685, "c": 11.482}, "sites": [["Y", "18f", 0.0384, 0.2647, 0.2102], ["Bi", "3a", 0, 0, 0], ["Bi", "3b", 0, 0, 0.5], ["O", "18f", 0.023, 0.2253, 0.4017], ["O", "18f", 0.028, 0.1892, 0.8623]], "relaxed_in": "r²SCAN", "starting_structure": "a calculated one from the Alexandria database"}, "values": {"static_permittivity": 26.1, "electronic_permittivity": 4.35, "ionic_permittivity": 21.7, "refractive_index": 2.09, "principal_refractive_indices": [2.073, 2.093, 2.093], "birefringence": 0.02, "reflectance_below_the_gap": 0.124, "electronic_polarisability_Å3_per_formula_unit": 19.6, "static_permittivity_tensor": [[30.7, 0, 0], [0, 30.7, 0], [0, 0, 16.9]], "electronic_permittivity_tensor": [[4.38, 0, 0], [0, 4.38, 0], [0, 0, 4.3]], "born_charges_e": [{"site": "Y", "mean": 3.71, "tensor": [[3.88, 0.01, 0.14], [0.1, 3.66, -0.21], [-0.18, 0.14, 3.58]]}, {"site": "Bi1", "mean": 4.37, "tensor": [[3.6, 0.04, 0], [-0.04, 3.6, 0], [0, 0, 5.91]]}, {"site": "Bi2", "mean": 4.4, "tensor": [[5.03, 0.12, 0], [-0.12, 5.03, 0], [0, 0, 3.13]]}, {"site": "O1", "mean": -2.6, "tensor": [[-2.08, 0.21, -0.13], [0.24, -2.73, 0.6], [-0.02, 0.55, -2.98]]}, {"site": "O2", "mean": -2.57, "tensor": [[-2.53, 0.26, -0.4], [0.19, -3.08, 0.68], [-0.2, 0.64, -2.1]]}], "infrared_active_frequencies_cm-1": [39, 69, 94, 119, 133, 136, 160, 175, 221, 247, 255, 290, 295, 325, 349, 350, 379, 425, 470, 536], "permittivity_that_each_adds": [6.75, 0.02, 0.58, 0.04, 0.92, 2.42, 0.37, 0.1, 0.06, 4.86, 0.34, 0.56, 0.41, 1.04, 1.66, 1.33, 0.01, 0.14, 0.08, 0.06], "other_optical_frequencies_cm-1": [148, 161, 177, 190, 229, 246, 273, 277, 322, 337, 340, 357, 410, 437, 469, 532, 552, 576], "highest_polar_longitudinal_frequency_cm-1": 595}, "ground_state": {"method": "r²SCAN", "program": "dft", "energy_above_hull_meV_per_atom": 90, "magnetic_order": "none"}, "notes_on_the_results": {"notes": ["Of the 21.7 that the ions add to the mean permittivity, 6.75 comes from the vibration at 39 cm⁻¹ (kinetic energy 42% O, 33% Bi and 25% Y), 4.86 from that at 247 cm⁻¹ (78% O and 20% Y) and 2.42 from that at 136 cm⁻¹ (45% O, 31% Y and 24% Bi). The polar vibrations' mean frequency, weighted by what each adds and taken over inverse squares, is 68 cm⁻¹.", "The lowest optical vibration's kinetic energy is 42% O, 33% Bi and 25% Y, and the highest one's 99% O.", "The structure's symmetry forbids piezoelectricity.", "The remaining notes are on the crystal's structure and ground state.", "Without spin–orbit coupling, a wide gap in r²SCAN of an oxide of Bi is typically within about 10% of the measured edge of absorption."]}, "run_times": {"this_property": ["r²SCAN DFPT Γ-point phonons, permittivity and Born charges with their ground state (20 atoms, 32 k-points, further k-points of its own for the field's response): 47 s on 16 vCPUs (AMD EPYC).", "r²SCAN DFPT Γ-point phonons with their ground state (20 atoms, 128 k-points): 89 s on 16 vCPUs (AMD EPYC).", "Together these used 36 vCPU-minutes."]}}